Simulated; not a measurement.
{"formula": "PdSnF6", "space_group": "P-31c", "property": "electric field gradients and quadrupole couplings", "method": {"name": "r²SCAN", "program": "dft", "known_error": "In our tests on 74 crystals, none a known magnet or with a U, 83 quadrupole couplings lay typically 10% from the measured ones, but small ones can be far off, and in four salts with nearly degenerate d orbitals Fe's Mössbauer splittings were mostly 1.6 to 3 times too large."}, "notes": ["The gradients are for atoms at rest. Vzz is the tensor's principal value of largest size.", "Spin–orbit coupling is left out, which can move the gradients at and beside Sn. In our tests it moved some heavy elements' by next to nothing, and Bi's in Bi₂Se₃ by over half.", "The gradients are those of the magnetic state, whose order, uneven filling of the orbitals or slight distortion can give a site a gradient or an asymmetry that the structure's symmetry forbids. Where it makes a site's atoms differ, the largest is given.", "The remaining notes are on the crystal's structure and ground state.", "r²SCAN can choose the wrong magnetic order, or give one to a crystal that really has none."], "caution": "The crystal's structure or ground state is in some doubt; see the notes after the results.", "values": {"sites": {"Pd": {"Vzz_1e21_V_per_m2": null}, "Sn": {"Vzz_1e21_V_per_m2": -1.44, "asymmetry": 0.0}, "F": {"Vzz_1e21_V_per_m2": 14.0, "asymmetry": 0.3, "Vzz_axis": "at 15° to its shortest bond (to Sn)"}}}, "structure": {"cell": {"a": 5.083, "c": 9.83}, "sites": [["Pd", "2c", "1/3", "2/3", 0.25], ["Sn", "2b", 0, 0, 0], ["F", "12i", -0.0005, 0.3159, 0.1173]], "relaxed_in": "r²SCAN", "starting_structure": "a calculated one from the Alexandria database"}, "ground_state": {"method": "r²SCAN", "program": "dft", "energy_above_hull_meV_per_atom": 6, "magnetic_order": "antiferromagnetic"}, "notes_on_the_results": {"notes": ["In 10²¹ V/m², Vzz comes out as +0.36 (asymmetry 0.00) at Pd. That isn't given as a value, since it's what is left of large parts that cancel, on which our codes have disagreed.", "By Löwdin's projections, F's p orbital along the axis of Vzz holds 1.75 electrons, and the two across it 1.94 each on average. These counts move charge from anions to cations, so they compare only between sites with like neighbours, and to about 0.03 electron. In our tests an imbalance of under 0.2 electron followed the gradient poorly.", "The remaining notes are on the crystal's structure and ground state.", "The crystal lies 6 meV per atom above another structure of this formula, one built by analogy with a form of NiSnF₆, in space group R-3.", "Without a U, the gap in r²SCAN of a compound with moments on an open d shell can be several times too narrow."]}, "run_times": {"this_property": ["r²SCAN single point with electric field gradients (16 atoms, 256 k-points, spin-polarised): 24 s on 16 vCPUs (AMD EPYC).", "r²SCAN single point (16 atoms, 256 k-points, spin-polarised): 22 s on 16 vCPUs (AMD EPYC).", "Together these used 12 vCPU-minutes."]}}